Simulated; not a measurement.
{"formula": "SrCa5", "space_group": "Amm2", "property": "orbital make-up of the electronic states", "method": {"name": "r²SCAN, with Löwdin's projections of the states", "program": "our DFT code", "known_error": "In our tests on 61 crystals, our DFT code and VASP agreed within 0.05 eV on a centre and 1 point on a share nine times in ten, but another choice of orbitals often changes a share by 10 to 60% of itself, and typically moves a centre by 0.1 eV, or by 0.3 for an early metal's d and 0.7 for a metal's p."}, "notes": ["Our DFT code projects the states on free atoms' orbitals, made orthogonal by Löwdin's method, and our own script averages over energy, so counts and shares are approximate."], "caution": "The crystal's structure or ground state is in some doubt; see the notes after the results.", "structure": {"cell": {"a": 6.511, "b": 4.003, "c": 20.836}, "sites": [["Sr", "2a", 0, 0, 0], ["Ca", "2a", 0, 0, 0.3308], ["Ca", "2a", 0, 0, 0.6694], ["Ca", "2b", 0.5, 0, 0.1125], ["Ca", "2b", 0.5, 0, 0.4419], ["Ca", "2b", 0.5, 0, 0.778]], "relaxed_in": "r²SCAN", "starting_structure": "a calculated one from the Alexandria database"}, "values": {"shares_at_the_fermi_level_percent": null}, "ground_state": {"method": "r²SCAN", "program": "our DFT code", "energy_above_hull_meV_per_atom": 0, "magnetic_order": "ferromagnetic", "kind_of_order_is_decided_in_this_method": false}, "notes_on_the_results": {"notes": ["This analysis names no shell of its elements.", "A run for this analysis departs from the ground state's: the energy differs by over 25 meV per atom. So one of the two isn't converged, or they are in different states. For that reason its figures, which follow, don't count as the crystal's values. States at the Fermi level, per eV and per atom of each element: Sr 4d 0.469 and Ca 3d 0.285. So the states there are 17% Sr 4d, 52% Ca 3d and 31% in other orbitals. The d shells of Sr and Ca are wide enough to take in part of their neighbours' states, so their shares can be too high. All the states, of both spins, per eV and atom: 0.456 at the Fermi level. Below it they average 0.831 over 0.3 eV and 0.774 over 1.5 eV, and above it 1.743 and 1.469. Averaged over about 0.1 eV, the curve that gives those means has 1.210 at its own Fermi level, so the figures at the Fermi level depend much on how the states are smeared and sampled. Within 1.5 eV of the Fermi level, and averaged over about 0.1 eV, that density is highest (2.27) at +0.40 eV, and stays above half of that from −0.03 to +0.78 eV. It is lowest (0.55) at the lower end of that range.", "The remaining notes are on the crystal's structure and ground state.", "The magnetic order is undecided, since a rougher run with opposed spins, which are slight within the atomic spheres, ended near or below parallel spins and wasn't followed up. DFT often gives a metal weak moments that the real one lacks, so this one's may not be real."]}, "run_times": {"this_property": ["Our DFT code, r²SCAN single point with density of states, 4 runs (6 atoms, 2,890-point k-mesh for the density of states, spin-polarised): from 7.2 min (486 k-points) to 9.8 min (1,568 k-points) on 16 vCPUs, summing to 32 min."]}}